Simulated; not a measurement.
{"formula": "SrCu2(BO3)2", "space_group": "I-42m", "property": "piezoelectric response", "method": {"name": "r²SCAN, from the Berry phases and stresses of strained cells, the Born charges and the vibrations at Γ, at 0 K, with those charges from Berry phases, and with the electronic permittivity in HSE06, in its magnetic order and averaged over that order's domains", "program": "dft", "known_error": "In our tests of r²SCAN on three crystals like wurtzite, d₃₃ was 2 to 20% from the measured one, and a soft crystal's coefficients, or those whose electrons' and atoms' parts largely cancel, can be much further off; none of those tests was on a magnet."}, "notes": ["Perturbation theory here doesn't take r²SCAN with spin, so the electronic permittivity, on which k² and g rest in part, is HSE06's. In our tests HSE06's electronic permittivity was 5% below the measured one in MnO, and 7 to 25% below PBEsol+U's in four oxides.", "The coefficients are the independent ones of one structural domain, in Voigt's notation, with x along a and y in the plane of a and b. e is for a held strain, and d for a free crystal. Both change sign in the inverted crystal.", "The remaining notes are on the crystal's structure and ground state.", "A non-collinear magnetic order, of which none was calculated, may be lower.", "r²SCAN can choose the wrong magnetic order, or give one to a crystal that really has none."], "caution": "Some of these results are doubtful; see the notes after them.", "structure": {"cell": {"a": 8.999, "c": 6.68}, "sites": [["Sr", "4c", 0, 0.5, 0], ["Cu", "8i", 0.1148, 0.1148, 0.2232], ["B", "8i", 0.2042, 0.2042, 0.7582], ["O", "8i", 0.0982, 0.0982, 0.7872], ["O", "16j", 0.1462, 0.328, 0.2447]], "relaxed_in": "r²SCAN", "starting_structure": "a calculated one from the Materials Project"}, "values": {"largest_longitudinal_e_C_per_m2": 0.03, "largest_longitudinal_d_pC_per_N": 1.1, "largest_shear_d_pC_per_N": 2.7, "size_of_hydrostatic_d_pC_per_N": 0.0, "largest_longitudinal_g_mV_m_per_N": 18.5, "largest_thickness_coupling_k2_percent": 0.0, "largest_shear_thickness_coupling_k2_percent": 0.1, "largest_clamped_film_e31f_C_per_m2": 0.04, "largest_harvesting_figure_GPa": 0.03, "e_C_per_m2": {"e14": -0.02, "e36": -0.03}, "d_pC_per_N": {"d14": -2.7, "d36": -0.3}, "elastic_constants_GPa": {"C11": 243, "C12": 84.2, "C13": 38.6, "C33": 65.9, "C44": 7.2, "C66": 94.7}}, "measured": ["Measured: C11 258 GPa (tetragonal, low temperature)."], "ground_state": {"method": "r²SCAN", "program": "dft", "energy_above_hull_meV_per_atom": 35, "magnetic_order": "antiferromagnetic"}, "notes_on_the_results": {"notes": ["The longitudinal e is largest in size along (x, y, z) = (0.58, 0.58, 0.58), at −0.03 C/m². Of that, −0.04 comes from the electrons with the atoms held, and +0.01 from the atoms' shifts.", "A plate's most nearly longitudinal thickness vibration has a coupling k² of under 0.1%, however the plate is cut. A shear thickness vibration's k² is up to 0.1%, with the normal along the lattice's [110]. Its motion is along (x, y, z) = (0.00, 0.00, 1.00), with an e of 0.02 C/m² in size and a stiffness at zero field of 7.2 GPa. The static permittivity along that normal is 6.9.", "In a film that its substrate holds in the plane, the transverse coefficient e₃₁,f, which is the charge on its faces for a stretch in the plane, is up to 0.04 C/m² in size, with the film's normal along (x, y, z) = (0.26, 0.26, 0.93). The harvesting figure e₃₁,f²/ε is under 0.1 GPa.", "In size, the largest longitudinal d is 1.1 pC/N, along (x, y, z) = (0.58, 0.58, 0.58). The largest voltage coefficient g of a plate with electrodes on its faces, which is d over the free crystal's permittivity, both along its normal, is 18.5 mV m/N, along (x, y, z) = (0.57, 0.57, 0.59). The largest shear coefficient of any cut is 2.7 pC/N in size, with the field along a, and the shear in the plane normal to the field. The crystal isn't polar, so an equal pressure on all sides gives no polarisation.", "No total e here reaches 0.1 C/m², and two programs' values can differ by 0.02 C/m², so e and the figures that follow from it are rough.", "For comparison, the crystal was relaxed again and calculated wholly in PBEsol, with a U of 7 eV on Cu. Its volume there is 0.3% smaller. Its gap on the k-mesh is then 1.76 eV. That gives a largest longitudinal e of 0.09 C/m² and d of 2.2 pC/N. That relaxation, and any run in PBEsol with phonons or Berry phases, count in this record's times, but not in its values.", "The remaining notes are on the crystal's structure and ground state.", "The crystal's relaxation began in space group I4cm with 22 atoms in the primitive cell, and didn't keep that symmetry.", "Without a U, the gap in r²SCAN of a compound with moments on an open d shell can be several times too narrow."]}, "run_times": {"this_property": ["r²SCAN finite-difference Γ-point phonons with their ground state (44 atoms, 30 k-points, spin-polarised): 34 min on 16 vCPUs (AMD EPYC).", "r²SCAN single point with Berry-phase polarisation, 76 runs (44 atoms, spin-polarised): from 27 s to 86 s (both of those: 48 k-points) on 16 vCPUs, summing to 80 min.", "HSE06 single point (44 atoms, 9 k-points, spin-polarised): 76 s on 16 vCPUs (AMD EPYC).", "HSE06 DFPT permittivity and Born charges with their ground state (44 atoms, 9 k-points, further k-points of its own for the field's response, spin-polarised): 7.1 min on 32 vCPUs (AMD EPYC).", "PBEsol+U single point, 2 runs (44 atoms, 16 k-points, spin-polarised): 45 to 52 s each on 4 vCPUs (AMD EPYC).", "PBEsol+U single point (44 atoms, 96 k-points, spin-polarised): 84 s on 16 vCPUs (AMD EPYC).", "PBEsol+U search for the lowest filling of the orbitals (44 atoms, 9 k-points, spin-polarised, light settings): 76 s on 4 vCPUs (AMD EPYC).", "PBEsol+U relaxation (44 atoms, 16 k-points, spin-polarised, 8 steps): 40 s on 16 vCPUs (AMD EPYC).", "PBEsol+U single point with band energies, 2 runs (44 atoms, 96 k-points, spin-polarised): 89 s (bands at 38 k-points) and 2.9 min (bands at 58 k-points) on 16 vCPUs (AMD EPYC).", "PBEsol+U DFPT Γ-point phonons, permittivity and Born charges with their ground state (44 atoms, 30 k-points, further k-points of its own for the field's response, spin-polarised): 22 min on 16 vCPUs (AMD EPYC).", "PBEsol+U single point with Berry-phase polarisation, 9 runs (44 atoms, 75 k-points, spin-polarised): 61 s to 2.1 min each on 16 vCPUs (AMD EPYC), summing to 13 min.", "Together these used 46 vCPU-hours."]}}